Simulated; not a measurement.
{"property": "capture of carriers at a defect's level", "host": "β-Ga₂O₃", "formula": "Ga2O3", "space_group": "C2/m", "defect": "an interstitial N", "symbol": "N_i", "level": "(+2/+1)", "method": "Every value is calculated by DFT, and not measured, in our plane-wave PAW DFT code. Each is under its method's name: the screened hybrid HSE06; DD-r²SCAN, which is r²SCAN with a share of 1/ε∞ = 0.265 of unscreened exact exchange; the middle-range hybrid HISS; or plain r²SCAN, whose gap is too narrow. The cell has 170 sites, on r²SCAN's lattice, with one mean-value k-point and smooth cutoffs centred on 510 eV (HSE06 and HISS) and 540 eV (DD-r²SCAN and r²SCAN). Each charge's start came from a search of many sites, shapes and spins in r²SCAN and HSE06. HSE06 relaxed those starts. To find two states that a downhill path joins, one charge's structure is then given the other charge and relaxed. Each method relaxed both states at those spins, and followed each along the line through the minima, with closed shells kept unpolarised. Lower electronic states were searched for at both minima's structures, and not at the other points. The points take a looser SCF tolerance than the default, which moved a test's energy by under 0.2 meV. Where the carrier leaves its orbital on the defect, the difference of the two curves is extended as a straight line. Levels have Kumagai and Oba's correction (Phys. Rev. B 89, 195205), and count from that method's own band edges. The ions beyond the cell are added, as a second vibration that a point charge displaces, to the relaxation energies, Huang–Rhys factors, light, barriers and cross-sections. Cross-sections follow Alkauskas, Yan and Van de Walle (Phys. Rev. B 90, 075202), on each method's anharmonic curves. All take HSE06's electron–phonon coupling with the bands within 26 meV of the edge, uncorrected for the cell's charge, and a point charge's Sommerfeld factor at HSE06's harmonic mean mass. That analysis is by our own code. There is no spin–orbit coupling, dispersion term, vibrational entropy or narrowing of the gap by vibrations.", "lab_check": {"result": "This kind missed most of the marks that were set before it was compared with measurements. Only its levels passed. The figures are HSE06's, mostly for Si, Ge and GaN, and no gate oxide or silicon nitride was checked.", "levels": "Passed in HSE06 and DD-r²SCAN, and missed in the other two. 55 of 57 were found, and missed by 0.13 eV on average (10% of the gap), and by up to 0.67. DD-r²SCAN's missed by 0.13, HISS's by 0.18 and r²SCAN's by 0.28. Differences within a host missed by 0.14 eV, which is 90% of their mean size, though those over 0.2 eV had the right sign in 93% of pairs. The only three in oxides (Ga₂O₃ and ZnO) were all about 0.4 eV too shallow (34 to 71% of their depth). HSE06's gaps of GaN and AlN are 8% too narrow, and the other hybrids' 5 to 16% too wide. Oxides' gaps may be further off.", "relaxation_energies": "Missed. 20 were too large by 0.17 eV on average (53% of the measured mean), as an offset and not a factor, and the other hybrids' were larger still. In GaN about 0.07 eV of that comes from how the measured ones are defined. Changes within a host were good to 28%, and those over 0.1 eV had the right sign in 96% of pairs. Ten phonon energies were 37% too low, largely as they leave out the ions beyond the cell.", "light": "Missed. All 16 energies were too low, by 0.45 eV on average (17%; DD-r²SCAN's missed by 12% and HISS's by 11%) and by up to 1.3 in ZnO, though changes over 0.2 eV within a host all had the right sign. Ten widths in GaN were within 11% on average, but their order was unreliable.", "cross_sections": "Missed badly. 30 of 44 got a value. The 16 that release under three times their relaxation energy were off by a median factor of 10, and by up to 10⁵. The other 14 were off by a median factor of about 6,000, and by up to 10¹⁰ or more, nearly all too low, as were all 7 at attractive centres.", "barriers": "Missed. The cross-sections' own had a value for only 11, which missed by 0.02 eV on average, or as much as their size. Of the 16 classical barriers on the curves, 8 were under 0.1 eV, and the rest were 0.12 to 2.3 eV. So a high barrier or a small cross-section here doesn't show that the real capture is slow."}, "known_error": "A random sample, of 69 levels of 25 defects, was repeated in HSE06 in a cell about twice as large, at one k-point. In gaps over 2 eV the levels moved by 0.3% of the gap on average, the relaxation energies by 1.5% of their mean and the barriers by 5% of theirs. In narrower gaps those were 1.3%, 7% and 27%, the last mostly in a few cases. Cross-sections typically moved under twofold, but at worst by over 10⁵ (in Ge). By the later, fuller set of those repeats, about one in nine distances between the minima, and one in seven Huang–Rhys factors, moved by 10% or more. Searching 26 crossings in all coordinates changed their barriers by about 20% of their mean, and lowered 5 by over 0.1 eV. In a small cell, VASP's HSE06 repeated 172 sums of the two relaxation energies to 0.3% of their mean in the wider gaps, and to 0.5% in the narrower. In one more it ended in another electronic state, and was 55% higher. A barrier that rests on an extended curve is rough. Searching 47 defects again, with three times the random moves, found a state that was over 0.1 eV lower at 5 of their 154 stable charges (3%), all in oxides.", "definitions": "Q is the mass-weighted distance along the straight line from the higher charge's minimum (x = 0) to the lower's (x = 1). A charge's relaxation energy is its energy at the other's structure above its own minimum. Its phonon energy is from the cell's curvature along Q about that minimum, and its Huang–Rhys factor counts the phonons in its relaxation. A barrier on the curves is the least classical energy at which the two states meet, with the carrier at its band's edge. Tunnelling or a crossing off the line can make a real activation energy far lower, and a repulsive centre's field adds to it. Marcus's is (released − λ)²/4λ, for the mean relaxation energy λ, where the two are within twofold. A capture is inverted if it releases more than the final charge's relaxation energy. Light's energies are vertical ones, between the level and that band's edge. They're given where they lie in the gap and both charges keep the carrier on the defect, and don't show that it glows. A width is at half height, for a Gaussian. It takes one vibration along the line for all those in the cell, and so is narrower than they would give wherever soft and stiff ones both take part. A cross-section is for direct capture by many phonons alone, into one final structure, and is the coefficient over √(3kT/m), with the density-of-states mass. It leaves out capture through excited or hydrogen-like states, other vibrations, Auger capture and light, so a real one can be far larger. The carrier is taken to be in its band, though many oxides trap holes by themselves. A host's atom between the sites, with an empty site beside it, has sometimes just swung aside by about 1 Å, with its bonds whole. A small v is a vacancy.", "notes_with_values_in_HSE06_unless_they_name_another_method": ["In this host HSE06 traps a hole with no defect, about 0.24 eV from its band's edge. So a defect binds one only by as much as its level is deeper than that."], "band_gap_eV": {"HSE06": 4.21, "DD-r²SCAN": 5.54, "HISS": 5.39, "r²SCAN": 3.02}, "level_above_valence_band_eV": {"HSE06": 1.47, "DD-r²SCAN": 1.92, "HISS": 1.87, "r²SCAN": 0.63}, "distance_between_the_minima_u½Å": {"HSE06": 5.48, "DD-r²SCAN": 5.7, "HISS": 5.64, "r²SCAN": 5.38}, "longest_move_of_an_atom_Å": {"HSE06": 0.56, "DD-r²SCAN": 0.59, "HISS": 0.59, "r²SCAN": 0.56}, "part_of_each_relaxation_energy_from_ions_beyond_the_cell_eV": 0.3, "states": [{"charge": 2, "net_spin_μB": 1, "structure_in_HSE06": "One Ga lies between the sites, with 6 O at 1.83 to 2.29 Å and 1 Ga at 2.59 Å. One O lies between the sites, with 1 N at 1.12 Å, 5 O at 2.42 to 2.75 Å and 4 Ga at 2.55 to 3.00 Å. One N lies on a 3-fold site of O, with 1 O at 1.12 Å and 2 Ga at 2.18 Å. A 4-fold site of Ga is empty, 1.30 Å from the Ga, 1.31 Å from the O and 1.90 Å from the N.", "relaxation_is_a_rough_one_from_an_extended_curve_in": "r²SCAN", "relaxation_energy_eV": {"HSE06": 1.64, "DD-r²SCAN": 1.79, "HISS": 1.88, "r²SCAN": 1.25}, "phonon_energy_meV": {"HSE06": 24, "DD-r²SCAN": 24, "HISS": 24, "r²SCAN": 22}, "Huang_Rhys_factor": {"HSE06": 61.0, "DD-r²SCAN": 67.0, "HISS": 70.0, "r²SCAN": 48.0}}, {"charge": 1, "net_spin_μB": 2, "structure_in_HSE06": "One N lies on a 3-fold site of O, with 1 O at 1.21 Å and 2 Ga at 2.05 Å. Of the host's other atoms, these have drawn apart: Ga–O from 1.94 to 2.89 Å and O–Ga from 1.94 to 2.90 Å.", "relaxation_energy_eV": {"HSE06": 1.67, "DD-r²SCAN": 1.84, "HISS": 1.91, "r²SCAN": 1.47}, "phonon_energy_meV": {"HSE06": 24, "DD-r²SCAN": 25, "HISS": 26, "r²SCAN": 23}, "Huang_Rhys_factor": {"HSE06": 60.0, "DD-r²SCAN": 65.0, "HISS": 66.0, "r²SCAN": 54.0}}], "electron_capture": {"reaction": "N_i(+2) + e⁻ → N_i(+1)", "centre": "attractive", "energy_released_eV": {"HSE06": 2.74, "DD-r²SCAN": 3.62, "HISS": 3.52, "r²SCAN": 2.4}, "barrier_rests_on_an_extended_curve_in": "r²SCAN", "Marcus's_barrier_eV": {"HSE06": 0.18, "DD-r²SCAN": 0.45, "HISS": 0.35, "r²SCAN": 0.2}, "emitted_light_eV": {"HSE06": 1.08, "DD-r²SCAN": 1.78, "HISS": 1.6, "r²SCAN": 0.92}, "its_width_at_0_K_eV": {"HSE06": 0.5, "DD-r²SCAN": 0.51, "HISS": 0.52, "r²SCAN": 0.47}, "absorbed_light_that_frees_the_carrier_eV": {"DD-r²SCAN": 5.41}, "doubts_on_the_cross_section": "With the coupling at N_i(+2) instead, HSE06 gives 1.1e-18 cm². An attractive centre often captures much faster through its hydrogen-like states.", "direct_multiphonon_cross_section_at_300_K_cm²": {"HSE06": 5.4e-17, "DD-r²SCAN": 2.3e-21, "HISS": 8.2e-20, "r²SCAN": 2.2e-16}, "its_range_among_the_hybrids_in_decades": 4.4, "in_HSE06": {"coupling_eV_per_u½Å": 0.011, "coupling_taken_at": "N_i(+1)", "Sommerfeld_factor_at_300_K": 15.0, "coefficient_at_300_K_cm³_per_s": 1.2e-09, "cross_section_cm²": {"150 K": 2e-17, "450 K": 1.4e-16}, "its_activation_energy_near_300_K_eV": 0.05}}, "hole_capture": {"reaction": "N_i(+1) + h⁺ → N_i(+2)", "centre": "repulsive", "energy_released_eV": {"HSE06": 1.47, "DD-r²SCAN": 1.92, "HISS": 1.87, "r²SCAN": 0.63}, "barrier_rests_on_an_extended_curve_in": "DD-r²SCAN", "barrier_on_the_curves_eV": {"HSE06": 0.01, "DD-r²SCAN": 0.0, "HISS": 0.0}, "Marcus's_barrier_eV": {"HSE06": 0.01, "DD-r²SCAN": 0.0, "HISS": 0.0, "r²SCAN": 0.1}, "emitted_light_eV": {"DD-r²SCAN": 0.13}, "absorbed_light_that_frees_the_carrier_eV": {"HSE06": 3.13, "DD-r²SCAN": 3.76, "HISS": 3.79, "r²SCAN": 2.1}, "doubts_on_the_cross_section": "The coupling along the line is very weak, as it is where symmetry forbids it, so other vibrations, or a band just past the edge, may carry the capture. A point charge overstates the repulsion of so heavy or weakly screened a carrier.", "direct_multiphonon_cross_section_at_300_K_cm²": {"HSE06": 1.2e-20, "DD-r²SCAN": 1.4e-20, "HISS": 1.5e-20, "r²SCAN": 2.2e-22}, "its_range_among_the_hybrids_in_decades": 0.1, "in_HSE06": {"coupling_eV_per_u½Å": 0.0029, "coupling_taken_at": "N_i(+2)", "Sommerfeld_factor_at_300_K": 1.4e-05, "coefficient_at_300_K_cm³_per_s": 7e-14, "cross_section_cm²": {"150 K": 4.5e-22, "450 K": 5e-20}, "its_activation_energy_near_300_K_eV": 0.1}}, "agreement_between_methods": {"the_level_lies": {"in the gap's lower half": "HSE06, DD-r²SCAN, HISS and r²SCAN"}, "the_lower_barrier_on_the_curves_is": {"the hole's": "HSE06, DD-r²SCAN, HISS and r²SCAN"}, "the_electron's_capture_is": {"inverted": "HSE06, DD-r²SCAN, HISS and r²SCAN"}, "the_hole's_capture_is": {"not inverted": "HSE06, HISS and r²SCAN", "inverted": "DD-r²SCAN"}, "range_of_λ_among_the_hybrids_as_percent_of_its_mean": 13}, "atoms_in_HSE06": {"orbital_that_takes_the_carrier": "By Löwdin's projections at x = 0.4 and one k-point, which can make like atoms differ, it has 54% on N1 (mostly p) and 31% on O1 (mostly p), and 1% on the half of the atoms that is furthest from the defect.", "bonds_and_near_distances_that_change_most_Å_from_+2_to_+1": ["Ga1–O7 2.285 → 2.826", "Ga1–O1 2.548 → 2.014", "Ga1–O5 2.249 → 2.745", "Ga1–O6 2.268 → 2.749", "Ga1–Ga4 2.589 → 2.977", "Ga3–N1 2.184 → 2.050"], "columns": "atom | place at x = 0, in Å from the defect's middle | move to x = 1, in Å | moments at x = 0 and 1, in μB | Bader charges likewise", "nearest_atoms": ["N1 | 0.18 -0.01 1.47 | -0.13 0.01 0.08 | 0.41 0.95 | 0.33 -0.16", "Ga1 | -0.71 0.01 -1.59 | 0.27 0.00 0.50 | 0.00 0.04 | 1.99 1.98", "O1 | 0.75 0.00 0.50 | -0.02 0.00 0.05 | 0.38 0.64 | -0.40 -0.59", "O2 | -1.25 -1.48 -0.66 | -0.01 -0.06 -0.03 | 0.00 0.00 | -1.33 -1.32", "O3 | -1.26 1.48 -0.66 | 0.00 0.06 -0.03 | 0.00 0.00 | -1.33 -1.32", "O4 | 1.12 0.00 -1.89 | 0.06 0.00 -0.01 | 0.00 0.01 | -1.33 -1.33", "Ga2 | -0.23 1.69 2.77 | 0.03 -0.04 -0.03 | 0.04 0.07 | 2.02 2.02", "Ga3 | -0.20 -1.71 2.79 | 0.01 0.06 -0.04 | 0.04 0.07 | 2.02 2.02", "O5 | -0.69 1.40 -3.35 | 0.06 0.08 -0.04 | 0.00 0.00 | -1.35 -1.35", "O6 | -0.69 -1.40 -3.37 | 0.06 -0.07 -0.03 | 0.00 0.00 | -1.35 -1.35", "O7 | -2.85 0.01 -2.37 | -0.08 0.00 -0.04 | 0.00 0.00 | -1.36 -1.36", "O8 | 2.70 1.50 0.14 | 0.03 0.03 -0.02 | 0.01 0.01 | -1.32 -1.33", "O9 | 2.71 -1.50 0.15 | 0.03 -0.02 -0.02 | 0.01 0.01 | -1.32 -1.33", "Ga4 | -1.82 0.01 -3.93 | 0.14 0.00 0.13 | 0.00 0.00 | 1.95 1.96"]}, "curves_in_HSE06": {"columns": "x | Q in u½Å | the cell's energy in eV above its own minimum, of N_i(+2) | of N_i(+1). Brackets mark a point that the curve leaves out, as one charge's electrons are changing their state there or before it, and a dash one that wasn't obtained.", "points": ["-0.92 | -5.03 | 2.642 | –", "-0.71 | -3.91 | 1.439 | (4.231)", "-0.50 | -2.75 | 0.638 | (3.205)", "-0.29 | -1.57 | 0.187 | 2.297", "0.00 | 0.00 | 0.000 | 1.369", "0.20 | 1.10 | 0.071 | 0.900", "0.40 | 2.19 | 0.260 | 0.536", "0.60 | 3.29 | 0.541 | 0.259", "0.80 | 4.38 | 0.901 | 0.072", "1.00 | 5.48 | 1.347 | 0.000", "1.29 | 7.05 | (2.023) | 0.207", "1.47 | 8.07 | – | 0.649", "1.66 | 9.07 | – | 1.456", "1.83 | 10.00 | – | 2.668"]}, "host_crystal": {"primitive_cell_Å": ["0.0000 3.0398 0.0000", "-1.3888 0.0000 5.6410", "6.1283 -1.5199 0.0022"], "supercell_matrix": [[-2, -2, -1], [-4, 1, 0], [1, -1, -2]], "nearest_image_Å": 12.6, "means_over_directions_in_r²SCAN": {"optical_permittivity": 3.78, "static_permittivity": 11.0, "mean_longitudinal_optical_phonon_meV": 80}, "masses_of_one_band_and_valley_in_HSE06": {"electron": {"density_of_states": 0.27, "harmonic_mean": 0.27}, "hole": {"density_of_states": 3.7, "harmonic_mean": 3.6}}}, "notes_on_the_results": {"notes_with_values_in_HSE06_unless_they_name_another_method": ["This N_i(+2) lies 0.49 eV above the lowest that was found at that charge, and so is metastable. The level between the two charges' lowest states is at 1.96 eV from the valence band's edge."]}, "run_times": ["HSE06 relaxation and search for lower electronic states in our DFT code, 4 runs (171 atoms): 22 to 29 s each on one H200.", "HSE06 in our DFT code: both charges' relaxations, the points of both curves, and the searches for lower electronic states (171 atoms): 206 s on one H200.", "HSE06 relaxation of the perfect supercell, and band edges in the primitive cell, in our DFT code (170 atoms): 19 s on one H200.", "HSE06 electron–phonon couplings with the band edges in our DFT code (171 atoms): 185 s on one H200.", "DD-r²SCAN in our DFT code: both charges' relaxations, the points of both curves, and the searches for lower electronic states (171 atoms): 280 s on one H200.", "DD-r²SCAN relaxation of the perfect supercell, and band edges in the primitive cell, in our DFT code (170 atoms): 17 s on one H200.", "HISS in our DFT code: both charges' relaxations, the points of both curves, and the searches for lower electronic states (171 atoms): 276 s on one H200.", "HISS relaxation of the perfect supercell, and band edges in the primitive cell, in our DFT code (170 atoms): 51 s on one H200.", "r²SCAN in our DFT code: both charges' relaxations, the points of both curves, and the searches for lower electronic states (171 atoms): 1,074 s on 32 vCPUs (Intel Xeon).", "r²SCAN relaxation of the perfect supercell, and band edges in the primitive cell, in our DFT code (170 atoms): 20 s on 32 vCPUs (AMD EPYC)."]}